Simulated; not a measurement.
{"formula": "Sn2P2Se6", "space_group": "P2_1/c", "property": "point defect", "of": {"defect": "Br on Se's site", "site": ["Se", "4e", 0.1048, 0.1881, 0.9412]}, "method": {"name": "HSE06 supercell at one k-point, with the atoms held where r²SCAN+rVV10 left them after a search in PBEsol, and corrected for its size", "program": "VASP 6.6.1, with our DFT code for the band gap and the permittivities, and pydefect 0.10.1 for the correction"}, "notes": ["Charges from +1 to −1 were calculated, in a supercell of 60 atoms whose images lie 10.3 Å apart. There, at one mean-value k-point, away from Γ, VASP relaxed 13 defect structures with PBEsol, and then, with r²SCAN+rVV10, the best at each charge that the defect held. A relaxation stops, often at its first step in the second functional, once it is predicted to gain under 4 meV more in the first or 8 meV in the second, and that gain is counted. One that runs out of steps may have up to 50 meV left. The size correction (after Kumagai and Oba) uses a static permittivity of 29 to 60 by axis. Of three sites it is on the one that is lowest at a charge of +1, by 0.10 and 0.25 eV in PBEsol. Its other charges were started only there, and on another site its levels may differ.", "Only the nearest neighbours are listed, so longer bonds may be left out.", "The remaining notes are on the crystal's structure and ground state.", "The gap in r²SCAN+rVV10 is typically 20 to 30% too narrow, by our tests."], "caution": "Some of these results are doubtful; see the notes after them.", "values": {"host_band_gap_eV": 1.71, "stable_charges": [1, -1], "transition_levels": [{"charges": "+1/-1", "above_valence_band_eV": 1.07, "below_conduction_band_eV": 0.64}]}, "structure": {"cell": {"a": 6.852, "b": 7.673, "c": 11.909, "beta": 124.36}, "sites": [["Sn", "4e", 0.2482, 0.128, 0.2891], ["P", "4e", 0.1224, 0.6062, 0.0673], ["Se", "4e", 0.1048, 0.1881, 0.9412], ["Se", "4e", 0.2912, 0.6985, 0.9646], ["Se", "4e", 0.3783, 0.0065, 0.7669]], "relaxed_in": "r²SCAN+rVV10", "starting_structure": "a measured one from the Crystallography Open Database"}, "ground_state": {"method": "r²SCAN+rVV10", "program": "our DFT code", "energy_above_hull_meV_per_atom": 12, "magnetic_order": "none"}, "notes_on_the_results": {"notes": ["VASP then ran HSE06 on four of the defect's structures and on the perfect cell, with the atoms held. Those are the states that were stable in r²SCAN or might become so, and the hybrid hasn't tested any other charge. The valence-band top is the perfect cell's highest level, moved by r²SCAN's step from its k-point to the true top, and the gap of 1.7 eV is HSE06's by our DFT code. These values leave out spin–orbit coupling, which narrows the ground state's gap by 0.03 eV.", "As the Fermi level rises through the gap, the defect's charge goes from +1 to −1. (+1/−1) lies 1.07 eV above the valence-band top and 0.64 eV below the conduction-band bottom. It takes more than one electron at once (negative U), and there the charge 0 lies 0.38 eV higher.", "Counting from the valence-band top, the study from r²SCAN+rVV10's energies, in the same gap, has (+1/−1) at 0.97 eV.", "At a charge of +1, it has 1 P at 2.25 Å, where Se had 1 P at 2.18 Å. At a charge of −1, it has 2 Sn at 2.71 to 3.14 Å, where Se had 1 P at 2.18 Å and 1 Sn at 2.87 Å (of which 1 P is now 3.83 Å away), and one P atom has moved 1.5 Å away from the defect's site.", "Another form of this crystal is 2 meV per atom lower, so this one may be unstable to a distortion that this supercell can't hold."], "on_the_method": {"known_error": "Twenty donors' levels were 0.13 eV from measured ones on average, but the eight deeper than 0.1 eV were 0.3 off and the worst 1.2."}}, "run_times": {"this_property": ["Our DFT code, r²SCAN single point (20 atoms, 24 k-points): 20 s on 4 vCPUs (AMD EPYC).", "Our DFT code, r²SCAN single point (20 atoms, 72 k-points): 13 s on 16 vCPUs (AMD EPYC).", "Our DFT code, r²SCAN single point with band energies, 3 runs (20 atoms, 24 k-points): from 14 s (bands at 44 k-points) to 22 s (bands at 71 k-points) on 16 vCPUs (AMD EPYC), summing to 52 s.", "Our DFT code, HSE06 single point with band energies (20 atoms, 36 k-points, bands at 6 k-points): 5.8 min on 32 vCPUs (AMD EPYC).", "Our DFT code, r²SCAN single point with band energies (20 atoms, 36 k-points, bands at 4 k-points): 24 s on 4 vCPUs (AMD EPYC).", "Our DFT code, r²SCAN DFPT Γ-point phonons, permittivity and Born charges with their ground state (20 atoms, 36 k-points, further k-points of its own for the field's response): 3.4 min on 16 vCPUs (AMD EPYC).", "Our DFT code, r²SCAN DFPT Γ-point phonons with their ground state (20 atoms, 120 k-points): 3.2 min on 16 vCPUs (AMD EPYC).", "pydefect, finite-size charge corrections, 31 runs: 2 to 3 s each on 4 vCPUs, summing to 72 s.", "Its runs, timed or not, include those on the perfect crystal, and the semilocal search for the defect's structures."]}}